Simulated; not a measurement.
{"formula": "CsMgPO4", "space_group": "P2_1/c", "property": "orbital make-up of the electronic states", "method": {"name": "r²SCAN, with Löwdin's projections of the states", "program": "our DFT code", "known_error": "In our tests on 61 crystals, our DFT code and VASP agreed within 0.05 eV on a centre and 1 point on a share nine times in ten, but another choice of orbitals often changes a share by 10 to 60% of itself, and typically moves a centre by 0.1 eV, or by 0.3 for an early metal's d and 0.7 for a metal's p."}, "notes": ["Our DFT code projects the states on free atoms' orbitals, made orthogonal by Löwdin's method, and our own script averages over energy, so counts and shares are approximate.", "A shell's centre is the mean energy of the middle 80% of its filled states, over all its element's atoms, and its marks are the means around their 10% and 90% points. Its count includes its share of the bonds, so a formally empty shell has one too.", "What a shell has below the lowest energy that is counted, as in the 2s bands of N, O and F, is left out, so its count can be short.", "Energies are from the valence-band top, and states are counted down to −12 eV, or −17 for Cs 5p. A shell may have gaps between its marks, so its centre is a mean and needn't be a level. Weight in a distant band can pull a mark far out, and the centre too.", "The shares of the highest filled and the lowest empty state are means over any states that are degenerate with them. Those within 0.3 eV can differ, since a flatter band nearby can outweigh that state.", "The empty d shell of Cs isn't projected on, so the other atoms' shares take in part of that weight.", "These states are calculated without spin–orbit coupling, which would split Cs 5p.", "The remaining notes are on the crystal's structure and ground state.", "The gap in r²SCAN is typically 20 to 30% too narrow, by our tests."], "caution": "Some of these results are doubtful; see the notes after them.", "values": {"filled_shells": {"Cs 5p": {"electrons_per_atom": 6.0, "centre_eV": -6.29, "lower_mark_eV": -6.5, "upper_mark_eV": -5.6}, "P 3p": {"electrons_per_atom": 1.0, "centre_eV": -4.57, "lower_mark_eV": -5.6, "upper_mark_eV": -2.2}, "O 2p": {"electrons_per_atom": 5.2, "centre_eV": -2.27, "lower_mark_eV": -5.6, "upper_mark_eV": -0.2}}, "shares_within_0.3_eV_of_the_valence_band_top_percent": {"O 2p": 98, "the rest": 2}, "shares_within_0.3_eV_of_the_conduction_band_bottom_percent": {"O 2p": 1, "the rest": 99}, "shares_of_the_highest_filled_state_percent": {"O 2p": 99, "the rest": 1}, "shares_of_the_lowest_empty_state_percent": {"the rest": 100}}, "structure": {"cell": {"a": 5.52, "b": 9.015, "c": 11.031, "beta": 119.34}, "sites": [["Cs", "4e", 0.0448, 0.0027, 0.2922], ["Mg", "4e", 0.3381, 0.6799, 0.5815], ["P", "4e", 0.3272, 0.2011, 0.0852], ["O", "4e", 0.0314, 0.2424, 0.4846], ["O", "4e", 0.3328, 0.0314, 0.0857], ["O", "4e", 0.4132, 0.2423, 0.732], ["O", "4e", 0.4716, 0.7385, 0.9625]], "relaxed_in": "r²SCAN", "starting_structure": "a measured one from the Crystallography Open Database"}, "ground_state": {"method": "r²SCAN", "program": "our DFT code", "energy_above_hull_meV_per_atom": 0, "magnetic_order": "none"}, "notes_on_the_results": {"notes": ["The highest energy at which Cs 5p holds most of the states is −6.03 eV, and the next band begins 0.55 eV above that.", "The rest of the states lies in shells that aren't named, such as most elements' outer s, or in no orbital, as between the atoms. At the conduction-band bottom it is so large that the named shells are a poor description. Most metals' empty p shells aren't projected on, so their neighbours' counts and shares take in part of that weight."]}, "run_times": {"this_property": ["Our DFT code, r²SCAN single point with density of states (28 atoms, 45 k-points, 360-point k-mesh for the density of states): 56 s on 16 vCPUs (AMD EPYC)."]}}